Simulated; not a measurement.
{"formula": "LaGaBr4", "space_group": "C2/m", "property": "orbital make-up of the electronic states", "method": {"name": "r²SCAN+rVV10, with Löwdin's projections of the states", "program": "our DFT code", "known_error": "In our tests on 61 crystals, our DFT code and VASP agreed within 0.05 eV on a centre and 1 point on a share nine times in ten, but another choice of orbitals often changes a share by 10 to 60% of itself, and typically moves a centre by 0.1 eV, or by 0.3 for an early metal's d and 0.7 for a metal's p."}, "notes": ["Our DFT code projects the states on free atoms' orbitals, made orthogonal by Löwdin's method, and our own script averages over energy, so counts and shares are approximate.", "A shell's centre is the mean energy of the middle 80% of its filled states, over all its element's atoms, and its marks are the means around their 10% and 90% points. Its count includes its share of the bonds, so a formally empty shell has one too.", "Energies are from the valence-band top, and states are counted down to −12 eV, or −17 for La 5d, Ga 4s, Ga 4p and Br 4p. A shell may have gaps between its marks, so its centre is a mean and needn't be a level. Weight in a distant band can pull a mark far out, and the centre too.", "The shares of the highest filled and the lowest empty state are means over any states that are degenerate with them. Those within 0.3 eV can differ, since a flatter band nearby can outweigh that state.", "The rest of the states lies in shells that aren't named, such as most elements' outer s, or in no orbital, as between the atoms. Most metals' empty p shells aren't projected on, so their neighbours' counts and shares take in part of that weight.", "The d shell of La is wide enough to take in part of the neighbours' states, so its weight in the filled states can be too high.", "The f shell of La is empty in the free atom, so its count is mixed in from other states, and its weight in the filled states depends much on the projection.", "r²SCAN puts the empty f levels of La too low, so their share of the lowest empty states can be too high.", "These states are calculated without spin–orbit coupling, which would split Br 4p.", "The remaining notes are on the crystal's structure and ground state.", "The gap of a halide in r²SCAN+rVV10 is typically 25 to 35% too narrow, by our tests."], "structure": {"cell": {"a": 12.182, "b": 4.52, "c": 7.889, "beta": 102.74}, "sites": [["La", "2a", 0, 0, 0], ["Ga", "2d", 0, 0.5, 0.5], ["Br", "4i", 0.127, 0, 0.3552], ["Br", "4i", 0.37, 0, 0.1081]], "relaxed_in": "r²SCAN+rVV10", "starting_structure": "a calculated one from the Alexandria database"}, "values": {"filled_shells": {"La 5d": {"electrons_per_atom": 1.6, "centre_eV": null, "lower_mark_eV": null, "upper_mark_eV": -1.3}, "La 4f": {"electrons_per_atom": 0.2, "centre_eV": -1.83, "lower_mark_eV": -2.9, "upper_mark_eV": -0.7}, "Ga 4s": {"electrons_per_atom": 2.0, "centre_eV": -2.75, "lower_mark_eV": -4.6, "upper_mark_eV": -0.1}, "Ga 4p": {"electrons_per_atom": 0.9, "centre_eV": null, "lower_mark_eV": null, "upper_mark_eV": -1.8}, "Br 4p": {"electrons_per_atom": 5.3, "centre_eV": -2.29, "lower_mark_eV": -3.6, "upper_mark_eV": -1.2}}, "shares_within_0.3_eV_of_the_valence_band_top_percent": {"Br 4p": 54, "Ga 4s": 39, "La 5d": 4, "La 4f": 1, "the rest": 1}, "shares_within_0.3_eV_of_the_conduction_band_bottom_percent": {"La 4f": 71, "La 5d": 24, "Br 4p": 2, "the rest": 3}, "shares_of_the_highest_filled_state_percent": {"Br 4p": 58, "Ga 4s": 39, "La 4f": 2, "the rest": 1}, "shares_of_the_lowest_empty_state_percent": {"La 5d": 85, "Br 4p": 5, "the rest": 10}}, "ground_state": {"method": "r²SCAN+rVV10", "program": "our DFT code", "energy_above_hull_meV_per_atom": 144, "magnetic_order": "none"}, "notes_on_the_results": {"notes": ["Part of La 5d lies far down, among the s bands, which pull its lower mark down to −13.7 eV, and can pull its centre too, which comes out at −3.83 eV, so neither is given as a value.", "Part of Ga 4p lies far down, among the s bands, which pull its lower mark down to −14.3 eV, and can pull its centre too, which comes out at −4.15 eV, so neither is given as a value."]}, "run_times": {"this_property": ["Our DFT code, r²SCAN+rVV10 single point with density of states (6 atoms, 144 k-points, 1,352-point k-mesh for the density of states): 30 s on 16 vCPUs (Intel Xeon)."]}}